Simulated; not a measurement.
{"formula": "HfZrPt6", "space_group": "P4/mmm", "property": "Bader charges", "method": {"name": "r²SCAN, with Bader's analysis of the density", "program": "our DFT code", "known_error": "In our tests on over 100 crystals, our DFT code's and VASP's mean charges of an element differed by 0.01 e in the median, and by about 0.3 e at most, in perchlorates, where our DFT code's match a calculation with all the electrons."}, "notes": ["A Bader charge is not an oxidation state: in a salt it's usually smaller, and in an alloy it also counts how the atoms share the space.", "Our own script averages the atoms' charges, and gives any maximum of the density on a bond between two like atoms of a non-metal or metalloid to those atoms.", "Electrons between the atoms, as in an electride, count as an atom's unless the density has a maximum there.", "The values leave out spin–orbit coupling."], "values": {"mean_charges_e": {"Hf": 2.01, "Zr": 1.97, "Pt": -0.66}, "mean_basin_volumes_Å3": {"Hf": 11.4, "Zr": 11.4, "Pt": 17.8}}, "structure": {"cell": {"a": 4.015, "c": 8.027}, "sites": [["Hf", "1a", 0, 0, 0], ["Zr", "1b", 0, 0, 0.5], ["Pt", "1c", 0.5, 0.5, 0], ["Pt", "1d", 0.5, 0.5, 0.5], ["Pt", "4i", 0, 0.5, 0.249]], "relaxed_in": "r²SCAN", "starting_structure": "a calculated one from the Alexandria database"}, "ground_state": {"method": "r²SCAN", "program": "our DFT code", "energy_above_hull_meV_per_atom": 10, "magnetic_order": "none"}, "run_times": {"this_property": ["Our DFT code, r²SCAN single point with Bader charges (8 atoms, 648 k-points): 23 s on 4 vCPUs (AMD EPYC)."]}}